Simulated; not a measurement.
{"formula": "Ca8Pd5Au", "space_group": "I-4", "property": "electric field gradients and quadrupole couplings", "method": {"name": "r²SCAN", "program": "our DFT code", "known_error": "These runs use's own PAW data, which differ from the ground state's."}, "notes": ["The gradients are for atoms at rest. Vzz is the tensor's principal value of largest size. A coupling is the size of eQVzz/h, for the isotope's tabulated quadrupole moment Q (Stone, IAEA, INDC(NDS)-0833, 2021). A site's number counts its element's sites in the structure's order.", "Spin–orbit coupling is left out, which can move the gradients at and beside Au. In our tests it moved some heavy elements' by next to nothing, and Bi's in Bi₂Se₃ by over half."], "caution": "Some of these results are doubtful; see the notes after them.", "values": {"sites": {"Ca1": {"Vzz_1e21_V_per_m2": -1.07, "asymmetry": 0.24, "isotope": "43Ca", "quadrupole_coupling_size_MHz": 1.05, "highest_NQR_line_MHz": 0.224}, "Ca2": {"Vzz_1e21_V_per_m2": -1.22, "asymmetry": 0.31, "isotope": "43Ca", "quadrupole_coupling_size_MHz": 1.2, "highest_NQR_line_MHz": 0.255}, "Pd1": {"Vzz_1e21_V_per_m2": -3.88, "asymmetry": 0.0, "isotope": "105Pd", "quadrupole_coupling_size_MHz": 61.9, "highest_NQR_line_MHz": 18.6}, "Pd2": {"Vzz_1e21_V_per_m2": -4.23, "asymmetry": 0.26, "isotope": "105Pd", "quadrupole_coupling_size_MHz": 67.5, "highest_NQR_line_MHz": 20.0}, "Au": {"Vzz_1e21_V_per_m2": -9.07, "asymmetry": 0.0, "Vzz_axis": "along c", "isotope": "197Au", "quadrupole_coupling_size_MHz": 120, "highest_NQR_line_MHz": 60.0}}}, "structure": {"cell": {"a": 8.892, "c": 8.841}, "sites": [["Ca", "8g", 0.0659, 0.3153, 0.9395], ["Ca", "8g", 0.0692, 0.1782, 0.3097], ["Pd", "2a", 0, 0, 0], ["Pd", "8g", 0.1277, 0.2488, 0.6245], ["Au", "2c", 0, 0.5, 0.25]], "relaxed_in": "r²SCAN", "starting_structure": "a calculated one from the Alexandria database"}, "ground_state": {"method": "r²SCAN", "program": "our DFT code", "energy_above_hull_meV_per_atom": 66, "magnetic_order": "none"}, "notes_on_the_results": {"notes": ["By Löwdin's projections in our DFT code, Au's d orbitals hold 9.71 electrons, and dxy + dx²−y² − (dxz + dyz)/2 − dz² is −0.01, with z along the axis of Vzz. These counts move charge from anions to cations, so they compare only between sites with like neighbours, and to about 0.03 electron. A positive imbalance makes Vzz more positive, but uneven p orbitals, which aren't counted, often outweigh it.", "The gradient at Pd1 and Pd2 is what is left of large parts that cancel. In our repeats of gradients over 0.3 × 10²¹ V/m² that passed our other checks, our DFT code's and VASP's sizes differed by over a quarter at 3 of 36 sites of Pd.", "The gradient at Au is less sure than the known error says. Those of linear gold(I) were 11 to 38% too small, and those of square-planar gold(III) up to 1.9 mm/s off, most of all where the measured one is near zero.", "At Ca1, Ca2, Pd1 and Pd2, a coarser mesh of k-points may change the gradient by up to a quarter, or by 0.04 × 10²¹ V/m² where it is small."]}, "run_times": {"this_property": ["Our DFT code, r²SCAN single point with electric field gradients (14 atoms, 500 k-points): 84 s on 4 vCPUs (Intel Xeon).", "Our DFT code, r²SCAN single point with electric field gradients on a coarser k-mesh as a check (14 atoms, 256 k-points): 1.9 min on 4 vCPUs (Intel Xeon).", "Our DFT code, r²SCAN single point (14 atoms, 256 k-points): 28 s on 16 vCPUs (AMD EPYC).", "Together these used 21 vCPU-minutes."]}}